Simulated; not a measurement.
{"formula": "AgNiCoF6", "space_group": "C2/c", "property": "relaxed structure and formation energy", "method": {"name": "r²SCAN+U (U = 2.4 eV on Ni and 2.3 eV on Co)", "program": "dft", "known_error": "On oxides and halides with a U in our tests, it missed measured formation enthalpies by 0.03 eV per atom and volumes by 1% on average. Its competing phases and elements may have used one too. Put on one zero, their energies agreed within 0.13 meV per atom in nine of ten, but about one magnetic run in fifty ended in another state."}, "notes": ["A learned potential took the relaxation's first steps, and DFT finished it. No distortion of lower symmetry was looked for, except any that an order of spins or orbitals brings, so the crystal may be unstable against one.", "The hull is built from a list of measured and predicted phases of these elements, in the same method. Most of those were relaxed by a learned potential and then loosely by DFT, which in a few left the potential's cell as it was.", "The energies of the metals with a U, and of O₂, F₂ and Cl₂, each have a shift that is fitted to measured formation enthalpies.", "In our tests on fluorides of Cr and Co, the method favoured the metal's higher valence by about 0.2 eV per metal atom, which bears on the energy above the hull.", "A label such as F1 counts that element's sites, in the structure's order.", "The crystal's structure is within 0.1 Å of space group P-31c.", "The formation energy is relative to fcc Ag, Ni's fitted energy, Co's fitted energy and F₂'s fitted energy.", "Its gap is called direct or indirect in the zone of the magnetic cell, which is twice as large as the crystal's primitive cell and folds its bands.", "In our tests on five chlorides and bromides, the gap in r²SCAN with a U was up to 1.5 eV too narrow. We have tested no fluoride, whose gap may be several eV too narrow.", "r²SCAN+U can choose the wrong magnetic order, or give one to a crystal that really has none.", "With a U, an order of the d orbitals can distort a crystal far more than it really does."], "caution": "Some of these results are doubtful; see the notes after them.", "values": {"formation_energy_eV_per_atom": -1.975, "energy_above_hull_meV_per_atom": 35, "band_gap_eV": 0.47, "gap_is_direct": true, "least_direct_gap_eV": 0.47, "density_g_per_cm3": 4.73, "volume_Å3_per_atom": 13.25, "magnetic_order": "antiferromagnetic", "kind_of_order_is_decided_in_this_method": true, "net_moment_μB_per_formula_unit": 0.0, "dimensions_of_bonding": 3, "is_polar": false, "nearest_neighbours_Å": {"Co–F": 1.93, "Ni–F": 2.0, "Ag–F": 2.4}, "neighbours": {"Ag": "6 F (4 at 2.40 and 2 at 2.43 Å) [AgF₆ octahedron]", "Ni": "6 F (2 at 2.00 and 4 at 2.01 Å) [NiF₆ octahedron, angles 77 to 95°]", "Co": "6 F (4 at 1.93 and 2 at 1.95 Å) [CoF₆ octahedron, angles 81 to 94°]", "F1": "1 Co at 1.93 Å, 1 Ni at 2.01 Å (Co–F–Ni 101°) and 1 Ag at 2.40 Å", "F2": "1 Co at 1.93 Å, 1 Ni at 2.01 Å (Co–F–Ni 100°) and 1 Ag at 2.43 Å", "F3": "1 Co at 1.95 Å, 1 Ni at 2.00 Å (Co–F–Ni 100°) and 1 Ag at 2.40 Å"}, "shortest_distances_of_other_pairs_Å": {"Ni–Co": 3.02, "Ag–Ni": 3.91, "Ag–Co": 3.91}, "lowest_mixture_of_other_formulas": [{"formula": "AgCoF4", "space_group": "P2_1/c", "share_of_atoms": 0.667, "formation_energy_eV_per_atom": -1.86, "structure_is_by_analogy": true}, {"formula": "NiF2", "space_group": "P4_2/mnm", "share_of_atoms": 0.333, "formation_energy_eV_per_atom": -2.309, "structure_is_from": "the Materials Project"}], "energy_above_that_mixture_meV_per_atom": 35}, "structure": {"cell": {"a": 5.242, "b": 9.094, "c": 10.004, "beta": 90.52}, "sites": [["Ag", "4a", 0, 0, 0], ["Ni", "4e", 0, 0.3301, 0.25], ["Co", "4e", 0, 0.6653, 0.25], ["F", "8f", 0.1343, 0.4963, 0.8537], ["F", "8f", 0.1761, 0.1882, 0.8547], ["F", "8f", 0.1912, 0.1803, 0.3569]], "relaxed_in": "r²SCAN+U (U = 2.4 eV on Ni and 2.3 eV on Co)", "before_relaxation": {"source": "a calculated one from the Alexandria database", "space_group": "P-31c", "cell": {"a": 5.308, "c": 9.715}, "sites": [["Ag", "2b", 0, 0, 0], ["Ni", "2c", "1/3", "2/3", 0.25], ["Co", "2d", "2/3", "1/3", 0.25], ["F", "12i", 0.0048, 0.3659, 0.6385]]}}, "notes_on_the_results": {"notes": ["The crystal's relaxation began in space group P-31c with 18 atoms in the primitive cell, and didn't keep that symmetry.", "Through its 6 F, Ag shares corners with 6 Ni and 6 Co. Through its 6 F, Ni shares edges with 3 Co, and corners with 6 Ag. Through its 6 F, Co shares edges with 3 Ni, and corners with 6 Ag.", "Another structure of this formula, one from Alexandria in space group P-31c too, with much the same sites, lies 11 meV per atom above the crystal.", "Occupations of the d shells' natural orbitals, out of 1 for each spin, with U = 2.3 eV on Co and 2.4 eV on Ni: Ni, majority 1.00 × 5 and minority 1.00 × 3, 0.10 × 2; Co, majority 1.00 × 3, 0.99 × 2 and minority 1.00, 0.28, 0.26, 0.12, 0.11.", "The electrons with a U may settle in several states, and this is the lowest that a search found in this cell. The orbitals with a U have less symmetry than the starting structure, and the atoms were free to follow."]}, "run_times": {"relaxation_and_ground_state": ["The learned potential PET-OMat, first guess at the structure, which DFT may not use (18 atoms): 12 s on 4 vCPUs (AMD EPYC).", "r²SCAN+U single point, 13 runs: from 11 s (18 atoms, 75 k-points, light settings) to 31 s (18 atoms, 75 k-points, spin-polarised, light settings) on 4 vCPUs (AMD EPYC), summing to 4.2 min.", "r²SCAN+U single point, 13 runs (spin-polarised): from 12 s (36 atoms, 48 k-points, light settings) to 60 s (36 atoms, 96 k-points) on 16 vCPUs (AMD EPYC), summing to 6.4 min.", "r²SCAN+U search for the lowest filling of the orbitals, 2 runs (spin-polarised, light settings): 28 s (36 atoms, 6 k-points) and 7.9 min (18 atoms, 12 k-points) on 4 vCPUs (AMD EPYC).", "r²SCAN+U relaxation, 4 runs (spin-polarised): from 14 s (18 atoms, 48 k-points, 6 steps) to 2.2 min (36 atoms, 54 k-points, 15 steps) on 16 vCPUs (AMD EPYC), summing to 3.2 min.", "r²SCAN+U single point (18 atoms, 48 k-points, spin-polarised): 37 s on 4 vCPUs (AMD EPYC).", "r²SCAN+U single point with band energies, 2 runs (36 atoms, 96 k-points, spin-polarised): 63 s (bands at 27 k-points) and 2.2 min (bands at 114 k-points) on 16 vCPUs (AMD EPYC).", "Together these used 4.3 vCPU-hours."]}}